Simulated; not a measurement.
{"formula": "NaCu3MnS4", "space_group": "P-43m", "property": "electric field gradients and quadrupole couplings", "method": {"name": "r²SCAN", "program": "dft", "known_error": "In our tests on 74 crystals, none a known magnet or with a U, 83 quadrupole couplings lay typically 10% from the measured ones, but small ones can be far off, and in four salts with nearly degenerate d orbitals Fe's Mössbauer splittings were mostly 1.6 to 3 times too large."}, "notes": ["The gradients are for atoms at rest. Vzz is the tensor's principal value of largest size. A coupling is the size of eQVzz/h, for the isotope's tabulated quadrupole moment Q (Stone, IAEA, INDC(NDS)-0833, 2021).", "The gradients are those of the magnetic state, whose order, uneven filling of the orbitals or slight distortion can give a site a gradient or an asymmetry that the structure's symmetry forbids. Where it makes a site's atoms differ, the largest is given. An NQR line leaves out the hyperfine field of that order, which would split it.", "The remaining notes are on the crystal's structure and ground state.", "r²SCAN can give a metal moments that are too large, or that the real one lacks, and can choose the wrong order."], "caution": "Some of these results are doubtful; see the notes after them.", "values": {"sites": {"Na": {"Vzz_1e21_V_per_m2": 0.0}, "Cu": {"Vzz_1e21_V_per_m2": -1.27, "asymmetry": 0.0, "Vzz_axis": "along ⟨100⟩", "isotope": "63Cu", "quadrupole_coupling_size_MHz": 6.75, "highest_NQR_line_MHz": 3.37}, "Mn": {"Vzz_1e21_V_per_m2": 0.0}, "S": {"Vzz_1e21_V_per_m2": -0.89, "asymmetry": 0.0, "isotope": "33S", "quadrupole_coupling_size_MHz": 1.49, "highest_NQR_line_MHz": 0.747}}}, "structure": {"cell": {"a": 5.572}, "sites": [["Na", "1a", 0, 0, 0], ["Cu", "3c", 0, 0.5, 0.5], ["Mn", "1b", 0.5, 0.5, 0.5], ["S", "4e", 0.2704, 0.2704, 0.2704]], "relaxed_in": "r²SCAN", "starting_structure": "a calculated one, made by putting other elements into a structure from the Materials Project or the Crystallography Open Database and relaxing it with the learned potential PET-OMat"}, "ground_state": {"method": "r²SCAN", "program": "dft", "energy_above_hull_meV_per_atom": 65, "magnetic_order": "ferromagnetic"}, "notes_on_the_results": {"notes": ["Among the atoms of Cu, Vzz lies along 3 different directions.", "By Löwdin's projections, Cu's d orbitals hold 9.72 electrons, and dxy + dx²−y² − (dxz + dyz)/2 − dz² is +0.02, with z along the axis of Vzz. These counts move charge from anions to cations, so they compare only between sites with like neighbours, and to about 0.03 electron. A positive imbalance makes Vzz more positive, but uneven p orbitals, which aren't counted, often outweigh it.", "At S, a coarser mesh of k-points may change the gradient by up to a quarter, or by 0.04 × 10²¹ V/m² where it is small.", "The remaining notes are on the crystal's structure and ground state.", "The Mn ions lie on a symmetry axis and, by a rough count from the net moment, may have their d level partly filled. Uniform strains that split it led to no clearly lower state, but no run started from a Jahn–Teller distortion that alternates from ion to ion. So r²SCAN could have missed a gap that needs such a distortion, or an order of the orbitals or charges."]}, "run_times": {"this_property": ["r²SCAN single point with electric field gradients (9 atoms, 2,916 k-points, spin-polarised): 80 s on 16 vCPUs (Intel Xeon).", "r²SCAN single point with electric field gradients (9 atoms, 1,024 k-points, spin-polarised): 2.2 min on 4 vCPUs (Intel Xeon).", "r²SCAN single point (9 atoms, 686 k-points, spin-polarised): 1.7 min on 4 vCPUs (Intel Xeon).", "Together these used 37 vCPU-minutes."]}}